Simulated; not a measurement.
{"formula": "Si(CN2)2", "space_group": "Pn-3m", "property": "core-level binding energy in X-ray photoemission", "of": {"line": "C 1s"}, "method": {"name": "HSE06 without the valence electrons' spin–orbit coupling, with a core electron taken out of one atom in a supercell of 28 atoms, and the valence electrons relaxed (ΔSCF)", "program": "dft", "known_error": "In our tests without moments, this calculation in HSE06 missed 25 measured lines of B to Ti by 0.45 eV on average, mostly on the low side."}, "notes": ["The hole leaves the supercell charged. The DFT code adds 1.01 eV for its periodic images, with the electrons' permittivity of 2.5 that it gives in r²SCAN.", "Counted from the valence band's top, an energy tells as much of that top as of the atom's charge, and a spectrum that is counted from the Fermi level would lie higher.", "The energies are the calculation's own, with no measured line to set their scale. In the supercell, the DFT code's search for a lower state of the electrons was off. Satellites, vibrations and surfaces are left out.", "The remaining notes are on the crystal's structure and ground state.", "The gap in r²SCAN is typically 20 to 30% too narrow, by our tests."], "structure": {"origin_choice": 2, "cell": {"a": 6.641}, "sites": [["Si", "2a", 0.25, 0.25, 0.25], ["C", "4b", 0, 0, 0], ["N", "8e", 0.1043, 0.1043, 0.1043]], "relaxed_in": "r²SCAN", "starting_structure": "a calculated one from the Materials Project"}, "values": {"binding_energy_from_the_valence_band_top_eV": 285.57, "counted_from": "the valence band's top"}, "ground_state": {"method": "r²SCAN", "program": "dft", "energy_above_hull_meV_per_atom": 222, "magnetic_order": "none"}, "notes_on_the_results": {"notes": ["The same calculation in plain r²SCAN gives 286.33 eV. Part of that difference is the core's own, and alike in all of the element's crystals."]}, "run_times": {"this_property": ["HSE06 single point (14 atoms, 16 k-points): 12 s on 16 vCPUs (AMD EPYC).", "r²SCAN DFPT permittivity and Born charges with their ground state (14 atoms, 32 k-points, further k-points of its own for the field's response): 12 s on 4 vCPUs (AMD EPYC).", "pydefect, image-charge correction: 1 s on 4 vCPUs (Intel Xeon).", "HSE06 ΔSCF core-level binding energy from a ground state and a spin-polarised core-hole run (28 atoms, 2×2×2 k-mesh): 1.9 min on 16 vCPUs (AMD EPYC).", "r²SCAN single point (14 atoms, 16 k-points): 5 s on 4 vCPUs (AMD EPYC).", "r²SCAN ΔSCF core-level binding energy from a ground state and a spin-polarised core-hole run (28 atoms, 2×2×2 k-mesh): 16 s on 16 vCPUs (AMD EPYC).", "Together these used 39 vCPU-minutes."]}}